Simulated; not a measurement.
{"material": "amorphous Ni₅₀B₃₅Ta₁₅", "nominal_atomic_percent": {"B": 35.0, "Ni": 50.0, "Ta": 15.0}, "how_its_cells_were_made": "The learned potential PET-MAD-S 1.6 cooled 6 melts of about 100 atoms (starting temperature 3500 to 4000 K) at 98 to 110 K/ps, with its pressure corrected to DFT's, to 45% of their starting temperature, and then to 300 K in a few ps. VASP, in r²SCAN at one k-point, without spin, then relaxed each glass's atoms and volume at 0 K. So fast a quench leaves more disorder than a real glass has, and the composition may really crystallise or unmix.", "cell": "Number 6 of 6. One cell's values scatter about the glass's.", "atoms_in_the_cell": {"B": 35, "Ni": 50, "Ta": 15}, "structure": {"method": "A learned potential's quench, relaxed in r²SCAN by VASP.", "cubic_cell_side_angstrom": 9.971, "positions_angstrom": {"B": [[6.48, 2.59, 0.93], [9.57, 2.28, 1.23], [6.73, 3.64, 4.4], [9.48, 3.35, 6.55], [3.49, 8.16, 5.67], [3.48, 8.9, 9.02], [7.8, 2.82, 6.47], [9.7, 8.58, 5.33], [1.49, 0.9, 4.5], [3.96, 6.51, 4.99], [2.02, 2.52, 3.67], [0.49, 1.99, 9.42], [5.05, 1.46, 6.01], [0.72, 2.67, 7.61], [5.92, 0.58, 7.35], [2.42, 2.93, 7.02], [9.48, 6.16, 8.37], [7.06, 6.35, 6.17], [2.78, 4.69, 1.48], [5.36, 3.65, 8.42], [0.91, 5.02, 1.35], [0.39, 8.58, 1.45], [7.31, 6.8, 2.27], [4.79, 5.48, 6.39], [5.16, 2.15, 1.99], [6.96, 3.3, 7.87], [6.55, 9.43, 3.83], [2.12, 9.29, 1.75], [9.68, 0.44, 8.82], [0.03, 5.68, 3.01], [9.11, 9.84, 2.05], [3.13, 6.12, 6.52], [6.03, 0.87, 0.97], [8.06, 5.84, 9.35], [8.07, 3.28, 1.19]], "Ni": [[1.79, 9.32, 5.72], [9.9, 6.8, 0.33], [6.91, 4.19, 9.71], [3.77, 5.54, 3.22], [8.31, 5.38, 1.39], [8.5, 9.65, 3.99], [8.08, 1.19, 0.39], [4.97, 9.64, 5.0], [7.79, 0.11, 8.11], [5.79, 3.57, 6.24], [7.18, 9.08, 1.86], [1.54, 2.89, 1.32], [0.8, 9.17, 3.46], [8.89, 8.91, 0.05], [8.58, 2.94, 4.68], [0.71, 0.59, 0.87], [6.12, 5.53, 7.87], [6.02, 1.83, 9.07], [3.18, 8.66, 3.66], [2.74, 0.87, 2.86], [3.75, 4.64, 7.86], [7.7, 7.46, 8.26], [2.53, 7.8, 7.52], [4.32, 5.95, 0.92], [4.37, 3.55, 0.17], [9.16, 7.47, 2.67], [8.3, 4.81, 7.29], [0.14, 1.52, 3.2], [6.96, 1.21, 5.45], [8.69, 2.28, 8.21], [3.8, 8.42, 1.01], [9.48, 3.74, 2.56], [4.53, 7.09, 8.82], [7.27, 7.42, 4.23], [3.57, 3.15, 2.53], [6.54, 6.83, 0.45], [3.13, 1.47, 5.49], [1.62, 8.59, 9.76], [8.99, 6.75, 6.03], [5.18, 2.3, 4.14], [9.93, 4.83, 4.92], [2.19, 3.12, 9.0], [5.24, 7.44, 6.46], [1.67, 4.48, 3.32], [1.11, 2.79, 5.39], [4.18, 9.59, 7.24], [5.04, 0.12, 2.57], [7.97, 5.27, 3.75], [4.17, 2.11, 7.65], [5.79, 5.56, 4.71]], "Ta": [[5.99, 4.42, 2.29], [9.72, 4.14, 9.56], [0.08, 8.32, 7.65], [1.93, 6.95, 2.12], [7.41, 1.7, 2.87], [7.33, 8.82, 6.16], [3.41, 4.09, 5.19], [1.91, 0.63, 7.99], [3.55, 1.01, 0.36], [1.11, 5.05, 7.09], [5.21, 7.5, 2.87], [9.58, 0.86, 6.11], [2.2, 5.99, 9.45], [1.5, 6.84, 4.89], [5.89, 9.12, 9.38]]}}, "density": {"method": "The volume that VASP's r²SCAN gave after the learned potential's quench.", "known_error": "Against 31 measured amorphous metals it was 3% high on average, and its root-mean-square error in a change was 9%.", "g_per_cm3": 10.1}, "resistivity": {"method": "Calculated by the Kubo–Greenwood formula, in r²SCAN without spin, by our plane-wave PAW DFT code, at 500 eV on a shifted 3×3×3 mesh. The formula's delta function is broadened to a half-width of 0.1 eV at 1/e of its height. The conductivity is averaged over the axes. The structure is VASP's relaxed one, with no thermal motion, so the temperature enters only by the Fermi function. Spin–orbit coupling, localisation beyond the cell, and a real sample's impurities, voids and surfaces are left out.", "known_error": "It narrowly missed our bar on 93 measured amorphous metals with under 40% of Mn, Fe and Co. It was about 10% low on average, and the root-mean-square error of the logarithm was 26% (32% among films), against 53% for one constant. By a split made afterwards, the 71 that are based on transition metals give 21% against 28%, with 83% of clearly different pairs in the right order, where our bar is 85%. All ten that measure over 300 µΩ cm came out at 0.4 to 0.7 of that. Only one of the 93 held nitrogen, and none was a boride or phosphide of an early transition metal.", "cautions": ["Some of these results are doubtful; see the notes after them."], "at_300_k_microohm_cm": 184.0, "at_other_broadenings_microohm_cm": {"0.05 eV": 210.0, "0.2 eV": 172.0, "0.4 eV": 175.0}, "notes_on_the_results": {"cautions": ["In this cell, the program found no broadening at which the conductivity is level at 300 K.", "Among the checked alloys that were calculated at 100 to 200 µΩ cm, one constant did as well as this method (22%), so a small difference from another such alloy may not be real."]}}, "density_of_states": {"method": "Our sums over the same levels, in r²SCAN without spin, by our plane-wave PAW DFT code, each broadened by exp(−x²/s²) with s = 0.15 eV, and counting both spins.", "known_error": "It wasn't checked against measurements. A measured Sommerfeld coefficient is larger than the bare one, by the electrons' coupling to vibrations and spins.", "at_the_fermi_level_per_ev_and_atom": 0.48}, "run_times": ["r²SCAN ground state and Kubo–Greenwood sums in our DFT code (100 atoms): 174 s on 16 vCPUs (AMD EPYC)."]}